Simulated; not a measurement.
{"material": "ErSi on Ga₂AsSb(110)", "family": "semiconductors under one contact", "design": {"semiconductor": "Ga2AsSb", "face": "(110)", "contact": "ErSi"}, "name": "ErSi on Ga₂AsSb(110)", "semiconductor": "Ga2AsSb", "semiconductor_face": "(110)", "contact": "ErSi", "contact_structure": "CrB type", "contact_space_group": "Cmcm", "spin": "none, so any magnetic order is left out", "terminating_element": null, "segregated_element": null, "method": "Periodic cells of alternating semiconductor and contact, each with two interfaces and its own orientation of the contact, which takes the strain. The learned potential PET-MAD chose each cell's endings and arrangement. Our DFT code then relaxed all but the semiconductor's middle in r²SCAN (PAW, 480 eV). A barrier joins r²SCAN's Fermi level to the bulk's HSE06 band edges through the electrostatic potential in that middle, with spin–orbit coupling in the valence edge. It and the interface energy are means of the cell's two interfaces. The interface energy is against the bulk semiconductor and the strained contact, whose strain energy is the learned potential's, at the chemical potentials given, which are in the middle of any range that is left free, and against the pure element for any added atoms. That with no reservoir has each cell at the potentials that favour it least, of those that the two crystals allow with the difference between the two mixed elements held as given. A relaxation has settled once its forces are under 0.12 eV/Å and the next step promises under 0.03 eV, or once they are under 0.35 eV/Å and two steps have gained under 0.03 eV.", "check_against_measurements": {"summary": "The calculated electron barriers were compared with 84 published values, for cleanly laid metals and a few silicides on 16 semiconductors, and their difference between two semiconductors under one contact was 0.42 eV off (root mean square), or 0.38 eV without two partly finished cases. Diamond, SiC, GaN and ZnO were then set aside, as their barriers had been 0.6 to 1.2 eV off in separate checks of changing the contact, and on the other eleven it was 0.30 eV off, against 0.58 eV for predicting none, with barriers that were 0.16 eV too low on average, and nearly 0.4 eV on ZnS, ZnTe and CdTe. The difference between two contacts on one III–V crystal was worse than predicting none, and so was that between two nitrides or other such compounds on Si or Ge. On Ge, counting a later comparison, six of the seven contacts that were calculated under 0.35 eV measure 0.49 to 0.60. The ordered alloys, InAs, GaSb, AlSb, AlP, BP, BAs, BeTe, CdSe, the polar faces of CdS, compound contacts on any of these but Si and Ge, hole barriers, interface energies and the effect of changing the face are unchecked.", "properties": {"electron barrier": {"bar": "missed, with an error in a change of 0.42 eV, against a bar of 0.40 and 1.50 for predicting no change, once two partly finished cases are counted", "least_change_taken_as_resolved": "0.45 eV"}}, "failed": {"a barrier's change between two contacts on one III–V crystal": "an error in a change of 0.22 eV, against a bar of 0.40 and 0.17 for predicting no change", "a barrier's change between two nitrides or other such compounds on Si or Ge": "an error in a change of 0.36 eV, against a bar of 0.40 and 0.26 for predicting no change"}}, "known_limit": "Where our DFT code holds a lanthanide's 4f shell in the core, it uses pslibrary's PAW files with an added f projector. That projector was set by agreement with VASP, so a repeat in VASP isn't wholly independent.", "notes": ["arsenic's chemical potential is against its layers as r²SCAN relaxed them, which lie much further apart than in grey arsenic", "the 4f electrons of Er are held in the core, as for a trivalent atom", "every interface is clean and at 0 K; the search lets the outer 3 to 4 Å of each crystal mix, which for a reactive metal can take up most or all of the contact, as that may be only 11 Å thick", "the search is short and can miss the lowest arrangement, and the barriers have no image lowering or band bending", "the k-mesh is shifted to leave out the zone's centre, so states at a band's very edge aren't sampled; a negative barrier means that the Fermi level lies in the band, and its size is rough", "VASP supplied the band edges' small steps from the k-mesh to the true extrema, and the spin–orbit shift", "the learned potential was given Y in place of Er", "the two mixed elements' chemical potentials differ as the energies of formation of GaAs and GaSb do, or as nearly as the contact allows", "Ga₂AsSb is an ordered crystal, which stands for the alloy with equal parts", "a parent compound's calculated gap is 0.2 to 0.4 eV too narrow, so this crystal's is probably narrower than the real alloy's"], "caution": "Some of these results are doubtful; see the notes after them.", "electron_barrier_eV": -0.04, "hole_barrier_eV": 0.45, "hse06_band_gap_eV": 0.41, "interface_energy_J_per_m2": 0.18, "interface_energy_with_no_reservoir_J_per_m2": 0.92, "values_are": "means over the cells", "cells_without_a_result": 0, "barrier_standard_error_eV": 0.1, "barrier_standard_error_is": "from the difference between a cell's two interfaces", "chemical_potentials_against_the_elements_eV": {"Ga": -0.2, "As": -0.63, "Sb": -0.2, "Er": -0.9, "Si": -0.9}, "cells": [{"contact_face": "(010)", "contact_strains_percent": [3.8, -1.0], "area_angstrom2": 98.6, "formula": "As24Er35Ga44Sb24Si24", "electron_barrier_eV": -0.03, "hole_barrier_eV": 0.44, "interface_energy_J_per_m2": -0.02, "rough_electron_barriers_at_the_semiconductors_upper_and_lower_faces_from_the_field_in_its_middle_eV": [0.2, -0.26], "k_mesh": [4, 2, 1], "largest_force_eV_per_angstrom": 0.047, "relaxation_settled": true, "thickest_mixed_layer_angstrom": 2.9, "contact_atoms": 59, "contact_atoms_over_3.6_angstrom_from_the_semiconductors": 35, "structure_from_the_learned_potential": {"lattice_angstrom": [[8.351, 0.0, 0.0], [0.0, 11.811, 0.0], [4.415, -2.785, 37.678]], "species": ["Si", "Si", "Si", "Si", "Si", "Si", "Er", "Er", "Er", "Er", "Er", "Er", "Ga", "Sb", "Er", "Er", "Er", "Er", "As", "Sb", "Sb", "Ga", "Sb", "Er", "As", "Ga", "As", "As", "As", "Ga", "Ga", "Ga", "Ga", "Ga", "Ga", "Sb", "Ga", "Sb", "Sb", "Sb", "As", "Ga", "As", "Ga", "As", "Ga", "As", "Ga", "Ga", "Sb", "Ga", "Sb", "Ga", "Sb", "Ga", "Sb", "As", "Ga", "As", "Ga", "As", "Ga", "As", "Ga", "Ga", "Sb", "Ga", "Sb", "Ga", "Sb", "Ga", "Sb", "As", "Ga", "As", "Ga", "As", "Ga", "As", "Ga", "Ga", "Sb", "Ga", "Sb", "Ga", "Sb", "Ga", "Sb", "As", "As", "As", "Ga", "As", "Ga", "Ga", "Ga", "Ga", "Ga", "Sb", "Ga", "Ga", "Sb", "Sb", "Sb", "Ga", "As", "Ga", "As", "Er", "Er", "As", "Er", "Er", "Er", "Er", "Er", "Er", "Er", "Er", "Er", "Er", "Si", "Si", "Si", "Si", "Si", "Si", "Si", "Si", "Si", "Si", "Si", "Si", "Er", "Er", "Er", "Er", "Er", "Er", "Er", "Er", "Er", "Er", "Er", "Er", "Si", "Si", "Si", "Si", "Si", "Si"], "cartesian_positions_angstrom": [[3.966, 1.067, -15.66], [3.952, 8.887, -15.599], [8.095, 8.912, -15.361], [8.133, 1.009, -15.356], [8.163, 4.949, -15.301], [3.975, 4.957, -15.321], [1.862, 10.857, -14.988], [6.049, 2.982, -14.781], [1.891, 6.957, -14.719], [1.934, 2.944, -14.721], [6.046, 6.954, -14.678], [5.928, 10.89, -14.658], [4.054, 8.595, -13.004], [3.197, 11.222, -12.463], [8.139, 9.052, -12.338], [8.254, 4.869, -12.172], [4.006, 4.869, -12.185], [0.223, 0.682, -12.192], [1.997, 2.81, -11.818], [6.127, 2.476, -11.814], [2.026, 7.141, -11.605], [5.814, 11.193, -11.502], [6.106, 7.014, -11.513], [3.882, 1.311, -10.069], [0.134, 10.483, -9.685], [2.182, 8.978, -9.571], [4.366, 10.285, -9.347], [4.067, 4.57, -9.284], [8.201, 4.801, -9.254], [6.447, 8.878, -9.494], [1.835, 3.448, -9.374], [6.232, 3.367, -9.287], [0.011, 11.612, -7.394], [4.234, 11.643, -7.246], [4.15, 5.872, -7.225], [2.065, 1.448, -7.433], [0.013, 5.946, -7.137], [6.294, 1.465, -7.407], [2.102, 7.482, -7.361], [6.265, 7.431, -7.31], [0.0, 10.334, -5.22], [6.264, 8.96, -5.22], [0.0, 4.429, -5.22], [6.264, 3.055, -5.22], [4.176, 10.334, -5.22], [2.088, 8.96, -5.22], [4.176, 4.429, -5.22], [2.088, 3.055, -5.22], [0.0, 11.708, -3.132], [6.264, 7.381, -3.132], [0.0, 5.803, -3.132], [6.264, 1.476, -3.132], [4.176, 11.708, -3.132], [2.088, 7.381, -3.132], [4.176, 5.803, -3.132], [2.088, 1.476, -3.132], [0.0, 10.334, -1.044], [6.264, 8.96, -1.044], [0.0, 4.429, -1.044], [6.264, 3.055, -1.044], [4.176, 10.334, -1.044], [2.088, 8.96, -1.044], [4.176, 4.429, -1.044], [2.088, 3.055, -1.044], [0.0, 11.708, 1.044], [6.264, 7.381, 1.044], [0.0, 5.803, 1.044], [6.264, 1.476, 1.044], [4.176, 11.708, 1.044], [2.088, 7.381, 1.044], [4.176, 5.803, 1.044], [2.088, 1.476, 1.044], [0.0, 10.334, 3.132], [6.264, 8.96, 3.132], [0.0, 4.429, 3.132], [6.264, 3.055, 3.132], [4.176, 10.334, 3.132], [2.088, 8.96, 3.132], [4.176, 4.429, 3.132], [2.088, 3.055, 3.132], [0.0, 11.708, 5.22], [6.264, 7.381, 5.22], [0.0, 5.803, 5.22], [6.264, 1.476, 5.22], [4.176, 11.708, 5.22], [2.088, 7.381, 5.22], [4.176, 5.803, 5.22], [2.088, 1.476, 5.22], [8.347, 10.309, 7.32], [4.173, 10.463, 7.344], [4.179, 4.294, 7.2], [6.19, 9.018, 7.289], [-0.0, 4.475, 7.347], [2.15, 9.024, 7.28], [2.031, 3.042, 7.294], [6.324, 3.036, 7.301], [8.366, 11.73, 9.381], [-0.015, 6.188, 9.23], [6.025, 7.434, 9.373], [4.148, 5.518, 9.274], [4.192, 11.71, 9.585], [2.29, 7.443, 9.35], [2.045, 1.662, 9.533], [6.337, 1.663, 9.541], [4.202, 10.09, 11.647], [8.375, 10.233, 11.646], [4.22, 6.213, 11.735], [8.378, 5.902, 11.86], [6.219, 4.061, 12.011], [2.203, 4.077, 11.959], [4.197, 2.21, 12.144], [6.252, 12.084, 12.217], [2.146, 12.084, 12.213], [6.468, 8.162, 12.267], [1.938, 8.161, 12.26], [4.203, 10.071, 14.578], [4.201, 6.133, 14.591], [8.378, 10.143, 14.632], [8.381, 6.093, 14.661], [8.382, 2.216, 14.673], [4.202, 2.215, 14.818], [6.303, 8.111, 15.302], [2.097, 8.113, 15.302], [2.114, 4.17, 15.363], [6.291, 4.169, 15.346], [6.293, 12.055, 15.352], [2.111, 12.055, 15.354], [6.305, 2.207, 16.963], [2.1, 2.204, 16.969], [6.286, 6.146, 16.899], [2.114, 6.146, 16.904], [6.291, 10.076, 16.885], [2.11, 10.081, 16.888], [4.202, 4.19, 17.666], [8.378, 4.177, 17.655], [4.197, 8.111, 17.61], [8.378, 8.112, 17.604], [4.206, 12.028, 17.656], [8.377, 12.05, 17.638], [6.281, 2.198, 19.987], [2.138, 2.195, 19.983], [6.259, 6.109, 19.92], [2.118, 6.122, 19.951], [6.257, 10.095, 19.904], [2.145, 10.086, 19.922], [4.193, 4.158, 20.733], [8.384, 4.129, 20.67], [4.15, 8.099, 20.666], [8.383, 8.148, 20.532], [4.218, 12.048, 20.728], [8.386, 12.068, 20.613]]}, "structure_relaxed_in_r2scan": {"lattice_angstrom": [[8.351, 0.0, 0.0], [0.0, 11.811, 0.0], [4.391, -2.784, 37.46]], "species": ["Si", "Si", "Si", "Si", "Si", "Si", "Er", "Er", "Er", "Er", "Er", "Er", "Ga", "Sb", "Er", "Er", "Er", "Er", "As", "Sb", "Sb", "Ga", "Sb", "Er", "As", "Ga", "As", "As", "As", "Ga", "Ga", "Ga", "Ga", "Ga", "Ga", "Sb", "Ga", "Sb", "Sb", "Sb", "As", "Ga", "As", "Ga", "As", "Ga", "As", "Ga", "Ga", "Sb", "Ga", "Sb", "Ga", "Sb", "Ga", "Sb", "As", "Ga", "As", "Ga", "As", "Ga", "As", "Ga", "Ga", "Sb", "Ga", "Sb", "Ga", "Sb", "Ga", "Sb", "As", "Ga", "As", "Ga", "As", "Ga", "As", "Ga", "Ga", "Sb", "Ga", "Sb", "Ga", "Sb", "Ga", "Sb", "As", "As", "As", "Ga", "As", "Ga", "Ga", "Ga", "Ga", "Ga", "Sb", "Ga", "Ga", "Sb", "Sb", "Sb", "Ga", "As", "Ga", "As", "Er", "Er", "As", "Er", "Er", "Er", "Er", "Er", "Er", "Er", "Er", "Er", "Er", "Si", "Si", "Si", "Si", "Si", "Si", "Si", "Si", "Si", "Si", "Si", "Si", "Er", "Er", "Er", "Er", "Er", "Er", "Er", "Er", "Er", "Er", "Er", "Er", "Si", "Si", "Si", "Si", "Si", "Si"], "cartesian_positions_angstrom": [[4.003, 1.076, -15.492], [3.976, 8.9, -15.547], [8.129, 8.907, -15.309], [8.184, 1.021, -15.274], [8.201, 4.966, -15.214], [4.007, 4.953, -15.209], [1.894, 10.831, -14.917], [6.09, 2.981, -14.731], [1.928, 6.976, -14.719], [1.963, 2.968, -14.666], [6.069, 6.992, -14.674], [5.982, 10.878, -14.63], [4.168, 8.66, -13.011], [3.272, 11.309, -12.447], [8.065, 9.068, -12.326], [8.336, 4.963, -12.168], [4.039, 4.93, -12.177], [0.3, 0.716, -12.178], [2.06, 2.867, -11.808], [6.241, 2.597, -11.822], [2.081, 7.25, -11.661], [5.912, 11.534, -11.656], [6.152, 6.962, -11.483], [4.033, 1.374, -10.112], [0.064, 10.478, -9.716], [2.11, 8.97, -9.539], [4.222, 10.34, -9.387], [4.077, 4.572, -9.285], [8.263, 4.749, -9.267], [6.298, 8.929, -9.548], [1.888, 3.368, -9.298], [6.257, 3.375, -9.239], [-0.009, 11.607, -7.401], [4.186, 11.594, -7.276], [4.145, 5.88, -7.232], [2.068, 1.406, -7.408], [-0.016, 5.931, -7.161], [6.263, 1.43, -7.395], [2.07, 7.466, -7.353], [6.249, 7.459, -7.346], [0.0, 10.334, -5.22], [6.264, 8.96, -5.22], [0.0, 4.429, -5.22], [6.264, 3.055, -5.22], [4.176, 10.334, -5.22], [2.088, 8.96, -5.22], [4.176, 4.429, -5.22], [2.088, 3.055, -5.22], [0.0, 11.708, -3.132], [6.264, 7.381, -3.132], [0.0, 5.803, -3.132], [6.264, 1.476, -3.132], [4.176, 11.708, -3.132], [2.088, 7.381, -3.132], [4.176, 5.803, -3.132], [2.088, 1.476, -3.132], [0.0, 10.334, -1.044], [6.264, 8.96, -1.044], [0.0, 4.429, -1.044], [6.264, 3.055, -1.044], [4.176, 10.334, -1.044], [2.088, 8.96, -1.044], [4.176, 4.429, -1.044], [2.088, 3.055, -1.044], [0.0, 11.708, 1.044], [6.264, 7.381, 1.044], [0.0, 5.803, 1.044], [6.264, 1.476, 1.044], [4.176, 11.708, 1.044], [2.088, 7.381, 1.044], [4.176, 5.803, 1.044], [2.088, 1.476, 1.044], [0.0, 10.334, 3.132], [6.264, 8.96, 3.132], [0.0, 4.429, 3.132], [6.264, 3.055, 3.132], [4.176, 10.334, 3.132], [2.088, 8.96, 3.132], [4.176, 4.429, 3.132], [2.088, 3.055, 3.132], [0.0, 11.708, 5.22], [6.264, 7.381, 5.22], [0.0, 5.803, 5.22], [6.264, 1.476, 5.22], [4.176, 11.708, 5.22], [2.088, 7.381, 5.22], [4.176, 5.803, 5.22], [2.088, 1.476, 5.22], [8.348, 10.327, 7.324], [4.174, 10.481, 7.354], [4.172, 4.339, 7.246], [6.187, 9.026, 7.297], [-0.005, 4.459, 7.33], [2.154, 9.035, 7.283], [2.045, 3.045, 7.302], [6.302, 3.045, 7.303], [8.367, 11.782, 9.353], [-0.027, 6.184, 9.212], [6.039, 7.465, 9.382], [4.127, 5.591, 9.354], [4.19, 11.726, 9.626], [2.244, 7.481, 9.356], [2.056, 1.68, 9.576], [6.324, 1.677, 9.575], [4.205, 10.109, 11.698], [8.382, 10.178, 11.69], [4.227, 6.012, 11.883], [8.384, 5.875, 11.88], [6.279, 3.964, 12.086], [2.153, 3.984, 12.051], [4.203, 2.145, 12.195], [6.282, 12.052, 12.243], [2.127, 12.052, 12.246], [6.448, 8.132, 12.262], [1.972, 8.131, 12.255], [4.205, 10.034, 14.575], [4.203, 6.154, 14.632], [8.38, 10.128, 14.648], [8.382, 6.089, 14.661], [8.383, 2.196, 14.714], [4.203, 2.216, 14.826], [6.304, 8.104, 15.263], [2.102, 8.105, 15.264], [2.116, 4.162, 15.317], [6.295, 4.158, 15.312], [6.289, 12.041, 15.326], [2.12, 12.035, 15.325], [6.316, 2.194, 16.96], [2.096, 2.193, 16.962], [6.293, 6.133, 16.881], [2.116, 6.133, 16.89], [6.292, 10.075, 16.882], [2.114, 10.077, 16.888], [4.202, 4.166, 17.591], [8.384, 4.157, 17.578], [4.199, 8.111, 17.55], [8.384, 8.115, 17.516], [4.206, 12.016, 17.587], [8.38, 12.042, 17.568], [6.294, 2.19, 19.902], [2.139, 2.188, 19.902], [6.257, 6.102, 19.8], [2.128, 6.128, 19.839], [6.28, 10.104, 19.819], [2.137, 10.082, 19.835], [4.197, 4.154, 20.544], [8.393, 4.137, 20.495], [4.172, 8.1, 20.504], [8.375, 8.141, 20.416], [4.229, 12.034, 20.578], [8.39, 12.053, 20.479]]}}, {"contact_face": "(111)", "contact_strains_percent": [6.9, 0.6], "area_angstrom2": 98.6, "formula": "As28Er33Ga52Sb25Si24", "electron_barrier_eV": 0.0, "hole_barrier_eV": 0.41, "interface_energy_J_per_m2": 0.25, "rough_electron_barriers_at_the_semiconductors_upper_and_lower_faces_from_the_field_in_its_middle_eV": [-0.19, 0.19], "k_mesh": [4, 2, 1], "largest_force_eV_per_angstrom": 0.122, "relaxation_settled": true, "thickest_mixed_layer_angstrom": 2.5, "contact_atoms": 57, "contact_atoms_over_3.6_angstrom_from_the_semiconductors": 28, "structure_from_the_learned_potential": {"lattice_angstrom": [[0.0, 5.905, 0.0], [-16.703, 0.0, 0.0], [-2.729, 1.599, 40.003]], "species": ["Si", "Si", "Si", "Er", "Er", "Er", "Er", "Er", "Si", "Er", "Si", "Si", "As", "As", "Ga", "Ga", "Er", "Er", "Ga", "Er", "Er", "As", "Ga", "As", "Er", "Sb", "Sb", "Sb", "Ga", "Ga", "Ga", "Sb", "Ga", "As", "As", "As", "As", "Ga", "Ga", "Ga", "Ga", "Ga", "Ga", "Ga", "Ga", "Sb", "Sb", "Sb", "Sb", "As", "Ga", "As", "Ga", "As", "Ga", "As", "Ga", "Ga", "Sb", "Ga", "Sb", "Ga", "Sb", "Ga", "Sb", "As", "Ga", "As", "Ga", "As", "Ga", "As", "Ga", "Ga", "Sb", "Ga", "Sb", "Ga", "Sb", "Ga", "Sb", "As", "Ga", "As", "Ga", "As", "Ga", "As", "Ga", "Ga", "Sb", "Ga", "Sb", "Ga", "Sb", "Ga", "Sb", "As", "As", "As", "As", "Ga", "Ga", "Ga", "Ga", "Ga", "Ga", "Ga", "Sb", "Ga", "Sb", "Sb", "Sb", "Er", "Ga", "As", "As", "Er", "As", "Er", "Ga", "Ga", "Er", "Sb", "As", "Ga", "Er", "Si", "Er", "Si", "Si", "Er", "Er", "Er", "Er", "Si", "Si", "Si", "Si", "Si", "Si", "Er", "Er", "Er", "Er", "Er", "Er", "Si", "Si", "Si", "Si", "Si", "Si", "Er", "Er", "Er", "Er", "Er", "Er", "Si", "Si", "Si"], "cartesian_positions_angstrom": [[-15.121, 3.864, -17.557], [-3.994, 1.911, -17.37], [-9.558, 5.769, -17.528], [-15.81, 0.854, -17.424], [-10.357, 2.741, -17.432], [-4.64, 4.815, -17.128], [-6.983, 1.7, -16.716], [-1.257, 3.65, -16.677], [-13.218, 2.628, -16.772], [-12.469, 5.581, -16.672], [-7.587, 4.627, -16.564], [-1.999, 0.757, -16.468], [-14.264, 1.167, -15.037], [-8.99, 3.178, -15.099], [-2.681, 5.082, -14.708], [-6.471, 0.575, -14.1], [-3.819, 2.145, -14.335], [-9.55, 0.096, -14.452], [-11.72, 2.275, -14.44], [-14.665, 3.917, -14.393], [-0.292, 1.06, -14.009], [-12.035, 4.654, -13.762], [-0.725, 4.021, -13.627], [-4.642, 4.875, -13.34], [-7.113, 3.518, -13.207], [-10.409, 1.618, -11.764], [-14.695, 1.569, -11.748], [-2.111, 1.651, -11.625], [-12.518, 5.87, -11.555], [-0.062, 5.612, -11.482], [-8.39, 5.73, -11.593], [-6.237, 1.436, -11.243], [-4.086, 5.89, -11.119], [-12.545, 4.425, -9.486], [-8.396, 4.498, -9.382], [-16.684, 4.435, -9.343], [-4.129, 4.392, -9.216], [-14.628, 2.989, -9.517], [-2.036, 3.057, -9.397], [-10.434, 3.07, -9.502], [-6.306, 3.172, -9.296], [-12.527, 5.77, -7.35], [-4.165, 5.848, -7.234], [-8.394, 5.825, -7.282], [-16.667, 5.825, -7.274], [-10.47, 1.5, -7.368], [-2.058, 1.476, -7.313], [-14.587, 1.492, -7.345], [-6.285, 1.477, -7.292], [-12.527, 4.429, -5.22], [-14.615, 3.055, -5.22], [-8.351, 4.429, -5.22], [-10.439, 3.055, -5.22], [-4.176, 4.429, -5.22], [-6.264, 3.055, -5.22], [-16.703, 4.429, -5.22], [-2.088, 3.055, -5.22], [-12.527, 5.803, -3.132], [-14.615, 1.476, -3.132], [-8.351, 5.803, -3.132], [-10.439, 1.476, -3.132], [-4.176, 5.803, -3.132], [-6.264, 1.476, -3.132], [-16.703, 5.803, -3.132], [-2.088, 1.476, -3.132], [-12.527, 4.429, -1.044], [-14.615, 3.055, -1.044], [-8.351, 4.429, -1.044], [-10.439, 3.055, -1.044], [-4.176, 4.429, -1.044], [-6.264, 3.055, -1.044], [-16.703, 4.429, -1.044], [-2.088, 3.055, -1.044], [-12.527, 5.803, 1.044], [-14.615, 1.476, 1.044], [-8.351, 5.803, 1.044], [-10.439, 1.476, 1.044], [-4.176, 5.803, 1.044], [-6.264, 1.476, 1.044], [-16.703, 5.803, 1.044], [-2.088, 1.476, 1.044], [-12.527, 4.429, 3.132], [-14.615, 3.055, 3.132], [-8.351, 4.429, 3.132], [-10.439, 3.055, 3.132], [-4.176, 4.429, 3.132], [-6.264, 3.055, 3.132], [-16.703, 4.429, 3.132], [-2.088, 3.055, 3.132], [-12.527, 5.803, 5.22], [-14.615, 1.476, 5.22], [-8.351, 5.803, 5.22], [-10.439, 1.476, 5.22], [-4.176, 5.803, 5.22], [-6.264, 1.476, 5.22], [-16.703, 5.803, 5.22], [-2.088, 1.476, 5.22], [-8.413, 4.426, 7.277], [-4.168, 4.328, 7.264], [-16.667, 4.455, 7.296], [-12.514, 4.489, 7.36], [-6.355, 3.0, 7.282], [-14.578, 3.097, 7.305], [-10.477, 3.022, 7.334], [-2.001, 3.035, 7.348], [-3.988, 5.911, 9.102], [-16.484, 5.791, 9.37], [-8.758, 5.575, 9.497], [-6.462, 1.331, 9.366], [-12.728, 5.895, 9.45], [-10.512, 1.643, 9.591], [-14.643, 1.774, 9.576], [-1.938, 1.569, 9.598], [-6.306, 4.252, 10.291], [-9.011, 3.413, 11.2], [-3.696, 4.437, 11.293], [-15.832, 4.645, 11.541], [-4.619, 1.41, 11.774], [-13.347, 4.956, 11.801], [-12.573, 2.005, 12.132], [-15.908, 2.264, 12.19], [-1.964, 2.936, 12.373], [-1.456, 5.947, 12.342], [-10.461, 5.256, 12.526], [-6.642, 5.507, 12.831], [-7.036, 2.895, 12.866], [-4.195, 4.379, 14.272], [-8.698, 5.539, 14.352], [-15.17, 6.164, 14.256], [-14.546, 3.175, 14.276], [-3.348, 1.437, 14.326], [-9.625, 2.478, 14.47], [-0.788, 3.102, 15.021], [-12.066, 4.968, 15.033], [-6.298, 1.21, 15.162], [-12.62, 2.006, 15.157], [-1.449, 6.038, 15.233], [-7.098, 4.004, 15.363], [-2.699, 4.677, 16.958], [-8.263, 2.701, 17.125], [-13.816, 0.666, 16.965], [-14.512, 3.592, 17.137], [-3.348, 1.691, 17.204], [-8.914, 5.625, 17.238], [-5.613, 4.466, 17.842], [-11.198, 2.466, 17.755], [-0.051, 0.503, 17.764], [-0.761, 3.441, 17.918], [-6.307, 1.481, 18.078], [-11.879, 5.389, 17.96], [-1.911, 2.107, 19.709], [-7.481, 6.044, 19.861], [-13.05, 4.04, 19.679], [-13.731, 1.065, 19.898], [-2.609, 5.037, 19.913], [-8.151, 3.061, 20.037], [-4.862, 1.918, 20.598], [-10.43, 5.828, 20.537], [-16.007, 3.835, 20.418], [-16.668, 0.863, 20.705], [-5.542, 4.845, 20.818], [-11.129, 2.847, 20.721]]}, "structure_relaxed_in_r2scan": {"lattice_angstrom": [[0.0, 5.905, 0.0], [-16.703, 0.0, 0.0], [-2.691, 1.573, 39.754]], "species": ["Si", "Si", "Si", "Er", "Er", "Er", "Er", "Er", "Si", "Er", "Si", "Si", "As", "As", "Ga", "Ga", "Er", "Er", "Ga", "Er", "Er", "As", "Ga", "As", "Er", "Sb", "Sb", "Sb", "Ga", "Ga", "Ga", "Sb", "Ga", "As", "As", "As", "As", "Ga", "Ga", "Ga", "Ga", "Ga", "Ga", "Ga", "Ga", "Sb", "Sb", "Sb", "Sb", "As", "Ga", "As", "Ga", "As", "Ga", "As", "Ga", "Ga", "Sb", "Ga", "Sb", "Ga", "Sb", "Ga", "Sb", "As", "Ga", "As", "Ga", "As", "Ga", "As", "Ga", "Ga", "Sb", "Ga", "Sb", "Ga", "Sb", "Ga", "Sb", "As", "Ga", "As", "Ga", "As", "Ga", "As", "Ga", "Ga", "Sb", "Ga", "Sb", "Ga", "Sb", "Ga", "Sb", "As", "As", "As", "As", "Ga", "Ga", "Ga", "Ga", "Ga", "Ga", "Ga", "Sb", "Ga", "Sb", "Sb", "Sb", "Er", "Ga", "As", "As", "Er", "As", "Er", "Ga", "Ga", "Er", "Sb", "As", "Ga", "Er", "Si", "Er", "Si", "Si", "Er", "Er", "Er", "Er", "Si", "Si", "Si", "Si", "Si", "Si", "Er", "Er", "Er", "Er", "Er", "Er", "Si", "Si", "Si", "Si", "Si", "Si", "Er", "Er", "Er", "Er", "Er", "Er", "Si", "Si", "Si"], "cartesian_positions_angstrom": [[-15.138, 3.821, -17.432], [-3.96, 1.937, -17.292], [-9.504, 5.76, -17.39], [-15.82, 0.798, -17.296], [-10.409, 2.673, -17.347], [-4.607, 4.852, -17.063], [-6.928, 1.804, -16.684], [-1.228, 3.609, -16.624], [-13.181, 2.636, -16.67], [-12.434, 5.569, -16.589], [-7.402, 4.721, -16.373], [-1.99, 0.763, -16.374], [-14.256, 1.081, -14.978], [-8.96, 3.161, -15.121], [-2.645, 5.06, -14.652], [-6.355, 0.356, -14.409], [-3.871, 2.052, -14.34], [-9.516, 0.071, -14.385], [-11.676, 2.195, -14.398], [-14.602, 3.834, -14.401], [-0.274, 1.09, -13.981], [-12.01, 4.627, -13.762], [-0.647, 4.036, -13.596], [-4.635, 4.781, -13.336], [-7.105, 3.501, -13.272], [-10.353, 1.549, -11.705], [-14.665, 1.62, -11.736], [-2.14, 1.642, -11.644], [-12.499, 5.864, -11.55], [-0.034, 5.674, -11.472], [-8.328, 5.632, -11.57], [-6.265, 1.472, -11.336], [-4.15, 5.899, -11.146], [-12.556, 4.437, -9.472], [-8.397, 4.487, -9.337], [-16.697, 4.446, -9.354], [-4.172, 4.403, -9.234], [-14.637, 3.014, -9.497], [-2.07, 3.081, -9.43], [-10.44, 3.08, -9.504], [-6.328, 3.126, -9.323], [-12.527, 5.78, -7.346], [-4.171, 5.846, -7.243], [-8.399, 5.832, -7.272], [-16.686, 5.833, -7.28], [-10.475, 1.507, -7.366], [-2.074, 1.492, -7.331], [-14.597, 1.492, -7.341], [-6.286, 1.475, -7.286], [-12.527, 4.429, -5.22], [-14.615, 3.055, -5.22], [-8.351, 4.429, -5.22], [-10.439, 3.055, -5.22], [-4.176, 4.429, -5.22], [-6.264, 3.055, -5.22], [-16.703, 4.429, -5.22], [-2.088, 3.055, -5.22], [-12.527, 5.803, -3.132], [-14.615, 1.476, -3.132], [-8.351, 5.803, -3.132], [-10.439, 1.476, -3.132], [-4.176, 5.803, -3.132], [-6.264, 1.476, -3.132], [-16.703, 5.803, -3.132], [-2.088, 1.476, -3.132], [-12.527, 4.429, -1.044], [-14.615, 3.055, -1.044], [-8.351, 4.429, -1.044], [-10.439, 3.055, -1.044], [-4.176, 4.429, -1.044], [-6.264, 3.055, -1.044], [-16.703, 4.429, -1.044], [-2.088, 3.055, -1.044], [-12.527, 5.803, 1.044], [-14.615, 1.476, 1.044], [-8.351, 5.803, 1.044], [-10.439, 1.476, 1.044], [-4.176, 5.803, 1.044], [-6.264, 1.476, 1.044], [-16.703, 5.803, 1.044], [-2.088, 1.476, 1.044], [-12.527, 4.429, 3.132], [-14.615, 3.055, 3.132], [-8.351, 4.429, 3.132], [-10.439, 3.055, 3.132], [-4.176, 4.429, 3.132], [-6.264, 3.055, 3.132], [-16.703, 4.429, 3.132], [-2.088, 3.055, 3.132], [-12.527, 5.803, 5.22], [-14.615, 1.476, 5.22], [-8.351, 5.803, 5.22], [-10.439, 1.476, 5.22], [-4.176, 5.803, 5.22], [-6.264, 1.476, 5.22], [-16.703, 5.803, 5.22], [-2.088, 1.476, 5.22], [-8.43, 4.438, 7.265], [-4.192, 4.326, 7.229], [-16.683, 4.47, 7.306], [-12.497, 4.469, 7.326], [-6.375, 3.027, 7.27], [-14.591, 3.12, 7.301], [-10.466, 2.978, 7.386], [-2.02, 3.029, 7.384], [-4.098, 5.905, 9.063], [-16.531, 5.855, 9.368], [-8.66, 5.583, 9.496], [-6.487, 1.444, 9.398], [-12.733, 5.9, 9.389], [-10.478, 1.604, 9.687], [-14.625, 1.785, 9.539], [-2.033, 1.514, 9.613], [-6.218, 4.283, 10.403], [-8.863, 3.369, 11.139], [-3.604, 4.437, 11.334], [-15.83, 4.69, 11.544], [-4.569, 1.383, 11.746], [-13.35, 4.988, 11.742], [-12.712, 2.099, 12.137], [-16.04, 2.296, 12.235], [-2.064, 2.95, 12.64], [-1.449, 5.944, 12.359], [-10.481, 5.003, 12.519], [-6.648, 5.591, 12.839], [-6.934, 2.908, 12.908], [-4.215, 4.389, 14.292], [-8.773, 5.495, 14.399], [-15.163, 6.138, 14.264], [-14.528, 3.202, 14.286], [-3.342, 1.436, 14.309], [-9.606, 2.458, 14.516], [-0.749, 3.1, 15.097], [-12.025, 4.97, 15.054], [-6.302, 1.201, 15.144], [-12.63, 1.976, 15.141], [-1.398, 6.039, 15.226], [-7.083, 4.024, 15.352], [-2.707, 4.664, 16.925], [-8.254, 2.676, 17.067], [-13.835, 0.605, 16.962], [-14.503, 3.553, 17.109], [-3.331, 1.683, 17.164], [-8.906, 5.617, 17.206], [-5.578, 4.507, 17.753], [-11.167, 2.465, 17.695], [-0.01, 0.496, 17.724], [-0.733, 3.437, 17.903], [-6.262, 1.498, 18.007], [-11.829, 5.387, 17.914], [-1.881, 2.064, 19.624], [-7.444, 6.041, 19.749], [-13.01, 3.994, 19.579], [-13.693, 1.005, 19.852], [-2.574, 5.014, 19.817], [-8.104, 3.053, 19.927], [-4.783, 1.944, 20.472], [-10.343, 5.858, 20.458], [-15.944, 3.812, 20.327], [-16.616, 0.844, 20.613], [-5.47, 4.858, 20.675], [-11.074, 2.848, 20.595]]}}, {"contact_face": "(130)", "contact_strains_percent": [3.8, 2.0], "area_angstrom2": 98.6, "formula": "As22Er33Ga45Sb24Si24", "electron_barrier_eV": -0.08, "hole_barrier_eV": 0.49, "interface_energy_J_per_m2": 0.31, "depth_of_the_deepest_atom_whose_bonding_differs_from_the_bulks_angstrom": 4.2, "k_mesh": [4, 2, 1], "largest_force_eV_per_angstrom": 0.113, "relaxation_settled": true, "thickest_mixed_layer_angstrom": 2.9, "contact_atoms": 57, "contact_atoms_over_3.6_angstrom_from_the_semiconductors": 30, "structure_from_the_learned_potential": {"lattice_angstrom": [[8.351, 0.0, 0.0], [0.0, 11.811, 0.0], [-2.787, -4.94, 36.901]], "species": ["Er", "Er", "Er", "Er", "Er", "Er", "Si", "Si", "Si", "Si", "Si", "Si", "Er", "Er", "Er", "Er", "Er", "Er", "Ga", "Sb", "Sb", "Ga", "Sb", "Sb", "Ga", "Ga", "Er", "Er", "As", "Ga", "As", "As", "As", "Ga", "Ga", "Ga", "Ga", "Ga", "Sb", "Ga", "Sb", "Sb", "Sb", "As", "Ga", "As", "Ga", "As", "Ga", "As", "Ga", "Ga", "Sb", "Ga", "Sb", "Ga", "Sb", "Ga", "Sb", "As", "Ga", "As", "Ga", "As", "Ga", "As", "Ga", "Ga", "Sb", "Ga", "Sb", "Ga", "Sb", "Ga", "Sb", "As", "Ga", "As", "Ga", "As", "Ga", "As", "Ga", "Ga", "Sb", "Ga", "Sb", "Ga", "Sb", "Ga", "Sb", "As", "As", "As", "Ga", "Ga", "Ga", "As", "Ga", "Ga", "Ga", "Sb", "Ga", "Sb", "Sb", "Ga", "Sb", "Er", "As", "Ga", "Ga", "As", "Er", "Er", "Er", "Er", "Er", "Er", "Si", "Si", "Si", "Si", "Si", "Si", "Er", "Er", "Er", "Er", "Er", "Er", "Si", "Si", "Si", "Si", "Si", "Si", "Er", "Er", "Er", "Er", "Er", "Er", "Si", "Si", "Si", "Si", "Si", "Si"], "cartesian_positions_angstrom": [[4.933, 4.914, -16.677], [4.946, 8.862, -16.672], [4.927, 0.969, -16.634], [1.762, 10.842, -16.263], [1.777, 6.899, -16.269], [1.753, 2.924, -16.227], [7.034, 6.883, -15.842], [6.993, 10.824, -15.815], [6.99, 2.959, -15.785], [3.012, 4.91, -14.575], [3.062, 8.945, -14.472], [3.036, 0.916, -14.432], [8.254, 8.9, -14.018], [8.184, 0.95, -13.955], [8.129, 4.924, -13.905], [5.018, 6.821, -13.667], [4.997, 3.025, -13.535], [5.089, 10.715, -13.351], [2.131, 10.818, -13.02], [2.034, 6.865, -13.006], [1.982, 2.892, -12.844], [8.082, 10.78, -11.684], [6.616, 8.195, -11.6], [6.226, 1.15, -11.496], [6.22, 5.32, -11.257], [3.24, 12.042, -10.946], [1.967, 5.95, -10.136], [0.712, 1.705, -10.148], [4.346, 4.625, -9.586], [2.124, 8.879, -9.82], [8.02, 4.446, -9.568], [4.115, 10.366, -9.267], [0.186, 10.485, -9.248], [6.007, 2.875, -9.393], [6.316, 9.27, -9.245], [4.235, 5.794, -7.332], [8.265, 5.742, -7.328], [4.059, 11.7, -7.248], [2.193, 1.716, -7.47], [0.176, 11.876, -7.156], [2.065, 7.341, -7.394], [6.273, 7.445, -7.333], [6.243, 1.4, -7.253], [0.0, 10.334, -5.22], [6.264, 8.96, -5.22], [0.0, 4.429, -5.22], [6.264, 3.055, -5.22], [4.176, 10.334, -5.22], [2.088, 8.96, -5.22], [4.176, 4.429, -5.22], [2.088, 3.055, -5.22], [0.0, 11.708, -3.132], [6.264, 7.381, -3.132], [0.0, 5.803, -3.132], [6.264, 1.476, -3.132], [4.176, 11.708, -3.132], [2.088, 7.381, -3.132], [4.176, 5.803, -3.132], [2.088, 1.476, -3.132], [0.0, 10.334, -1.044], [6.264, 8.96, -1.044], [0.0, 4.429, -1.044], [6.264, 3.055, -1.044], [4.176, 10.334, -1.044], [2.088, 8.96, -1.044], [4.176, 4.429, -1.044], [2.088, 3.055, -1.044], [0.0, 11.708, 1.044], [6.264, 7.381, 1.044], [0.0, 5.803, 1.044], [6.264, 1.476, 1.044], [4.176, 11.708, 1.044], [2.088, 7.381, 1.044], [4.176, 5.803, 1.044], [2.088, 1.476, 1.044], [0.0, 10.334, 3.132], [6.264, 8.96, 3.132], [0.0, 4.429, 3.132], [6.264, 3.055, 3.132], [4.176, 10.334, 3.132], [2.088, 8.96, 3.132], [4.176, 4.429, 3.132], [2.088, 3.055, 3.132], [0.0, 11.708, 5.22], [6.264, 7.381, 5.22], [0.0, 5.803, 5.22], [6.264, 1.476, 5.22], [4.176, 11.708, 5.22], [2.088, 7.381, 5.22], [4.176, 5.803, 5.22], [2.088, 1.476, 5.22], [0.028, 10.234, 7.174], [4.161, 4.391, 7.288], [8.328, 4.566, 7.33], [6.292, 3.16, 7.244], [2.205, 8.887, 7.271], [1.997, 3.101, 7.288], [4.228, 10.445, 7.438], [6.219, 8.888, 7.409], [8.22, 11.848, 8.985], [4.319, 0.688, 9.548], [2.168, 7.156, 9.379], [4.259, 5.451, 9.534], [1.861, 1.821, 9.604], [6.6, 1.992, 9.624], [8.23, 5.591, 9.696], [6.218, 7.453, 9.705], [2.4, 10.224, 9.9], [7.938, 10.033, 10.61], [3.705, 3.966, 11.641], [3.605, 7.878, 11.732], [3.661, 11.73, 11.966], [0.667, 3.782, 11.978], [0.541, 7.785, 11.992], [0.67, 11.947, 12.305], [5.842, 5.862, 12.367], [5.8, 9.769, 12.434], [5.749, 1.944, 12.606], [2.628, 5.832, 12.939], [2.526, 9.724, 13.101], [2.683, 2.066, 13.125], [7.027, 3.92, 14.341], [6.994, 7.832, 14.338], [6.963, 11.78, 14.428], [3.882, 7.807, 14.796], [3.935, 3.962, 14.818], [3.856, 11.768, 14.906], [0.739, 5.869, 15.191], [0.729, 1.97, 15.244], [0.696, 9.817, 15.28], [6.007, 5.891, 15.574], [5.958, 9.799, 15.609], [5.983, 1.945, 15.643], [1.939, 7.838, 17.125], [1.922, 11.787, 17.162], [1.952, 3.926, 17.124], [7.172, 7.84, 17.512], [7.163, 11.779, 17.534], [7.187, 3.928, 17.499], [4.048, 5.89, 17.943], [4.032, 9.809, 17.966], [4.047, 1.946, 17.963], [0.932, 5.888, 18.335], [0.913, 9.803, 18.361], [0.924, 1.96, 18.338], [5.225, 7.858, 19.855], [5.241, 11.778, 19.864], [5.253, 3.918, 19.823]]}, "structure_relaxed_in_r2scan": {"lattice_angstrom": [[8.351, 0.0, 0.0], [0.0, 11.811, 0.0], [-2.794, -4.973, 36.69]], "species": ["Er", "Er", "Er", "Er", "Er", "Er", "Si", "Si", "Si", "Si", "Si", "Si", "Er", "Er", "Er", "Er", "Er", "Er", "Ga", "Sb", "Sb", "Ga", "Sb", "Sb", "Ga", "Ga", "Er", "Er", "As", "Ga", "As", "As", "As", "Ga", "Ga", "Ga", "Ga", "Ga", "Sb", "Ga", "Sb", "Sb", "Sb", "As", "Ga", "As", "Ga", "As", "Ga", "As", "Ga", "Ga", "Sb", "Ga", "Sb", "Ga", "Sb", "Ga", "Sb", "As", "Ga", "As", "Ga", "As", "Ga", "As", "Ga", "Ga", "Sb", "Ga", "Sb", "Ga", "Sb", "Ga", "Sb", "As", "Ga", "As", "Ga", "As", "Ga", "As", "Ga", "Ga", "Sb", "Ga", "Sb", "Ga", "Sb", "Ga", "Sb", "As", "As", "As", "Ga", "Ga", "Ga", "As", "Ga", "Ga", "Ga", "Sb", "Ga", "Sb", "Sb", "Ga", "Sb", "Er", "As", "Ga", "Ga", "As", "Er", "Er", "Er", "Er", "Er", "Er", "Si", "Si", "Si", "Si", "Si", "Si", "Er", "Er", "Er", "Er", "Er", "Er", "Si", "Si", "Si", "Si", "Si", "Si", "Er", "Er", "Er", "Er", "Er", "Er", "Si", "Si", "Si", "Si", "Si", "Si"], "cartesian_positions_angstrom": [[4.94, 4.938, -16.608], [4.932, 8.899, -16.579], [4.939, 1.013, -16.575], [1.739, 10.87, -16.182], [1.76, 6.936, -16.183], [1.746, 2.956, -16.175], [7.026, 6.934, -15.76], [6.987, 10.848, -15.749], [6.999, 2.995, -15.733], [3.033, 4.952, -14.586], [3.022, 8.98, -14.379], [3.065, 0.964, -14.45], [8.229, 8.97, -13.948], [8.197, 0.987, -13.974], [8.103, 4.958, -13.867], [4.983, 6.859, -13.694], [4.981, 3.048, -13.583], [5.107, 10.752, -13.366], [2.142, 10.967, -12.994], [2.023, 6.882, -12.941], [1.98, 2.937, -12.823], [8.058, 10.925, -11.724], [6.594, 8.062, -11.6], [6.234, 1.233, -11.532], [6.144, 5.3, -11.289], [3.315, 12.079, -10.924], [1.996, 5.926, -10.106], [0.781, 1.705, -10.197], [4.327, 4.545, -9.583], [2.116, 8.846, -9.816], [8.045, 4.436, -9.615], [4.123, 10.335, -9.279], [0.164, 10.464, -9.286], [6.072, 2.857, -9.354], [6.33, 9.226, -9.281], [4.247, 5.768, -7.357], [8.274, 5.729, -7.353], [4.055, 11.695, -7.26], [2.171, 1.695, -7.47], [0.162, 11.85, -7.187], [2.074, 7.322, -7.379], [6.278, 7.431, -7.345], [6.24, 1.384, -7.226], [0.0, 10.334, -5.22], [6.264, 8.96, -5.22], [0.0, 4.429, -5.22], [6.264, 3.055, -5.22], [4.176, 10.334, -5.22], [2.088, 8.96, -5.22], [4.176, 4.429, -5.22], [2.088, 3.055, -5.22], [0.0, 11.708, -3.132], [6.264, 7.381, -3.132], [0.0, 5.803, -3.132], [6.264, 1.476, -3.132], [4.176, 11.708, -3.132], [2.088, 7.381, -3.132], [4.176, 5.803, -3.132], [2.088, 1.476, -3.132], [0.0, 10.334, -1.044], [6.264, 8.96, -1.044], [0.0, 4.429, -1.044], [6.264, 3.055, -1.044], [4.176, 10.334, -1.044], [2.088, 8.96, -1.044], [4.176, 4.429, -1.044], [2.088, 3.055, -1.044], [0.0, 11.708, 1.044], [6.264, 7.381, 1.044], [0.0, 5.803, 1.044], [6.264, 1.476, 1.044], [4.176, 11.708, 1.044], [2.088, 7.381, 1.044], [4.176, 5.803, 1.044], [2.088, 1.476, 1.044], [0.0, 10.334, 3.132], [6.264, 8.96, 3.132], [0.0, 4.429, 3.132], [6.264, 3.055, 3.132], [4.176, 10.334, 3.132], [2.088, 8.96, 3.132], [4.176, 4.429, 3.132], [2.088, 3.055, 3.132], [0.0, 11.708, 5.22], [6.264, 7.381, 5.22], [0.0, 5.803, 5.22], [6.264, 1.476, 5.22], [4.176, 11.708, 5.22], [2.088, 7.381, 5.22], [4.176, 5.803, 5.22], [2.088, 1.476, 5.22], [0.006, 10.25, 7.194], [4.183, 4.397, 7.292], [8.354, 4.57, 7.321], [6.321, 3.149, 7.271], [2.185, 8.895, 7.289], [2.015, 3.103, 7.295], [4.204, 10.439, 7.432], [6.209, 8.88, 7.442], [8.247, 11.882, 9.01], [4.282, 0.68, 9.456], [2.197, 7.16, 9.396], [4.284, 5.426, 9.565], [1.861, 1.89, 9.65], [6.563, 1.984, 9.663], [8.29, 5.523, 9.724], [6.289, 7.415, 9.75], [2.378, 10.195, 9.967], [7.939, 10.061, 10.648], [3.688, 3.944, 11.67], [3.578, 7.917, 11.769], [3.754, 11.728, 11.88], [0.687, 3.79, 12.055], [0.546, 7.79, 12.031], [0.723, 11.907, 12.365], [5.815, 5.875, 12.397], [5.805, 9.75, 12.461], [5.727, 1.945, 12.619], [2.609, 5.851, 12.947], [2.498, 9.722, 13.128], [2.652, 2.058, 13.223], [7.011, 3.926, 14.316], [6.986, 7.84, 14.327], [6.962, 11.76, 14.405], [3.879, 7.802, 14.777], [3.921, 3.979, 14.794], [3.862, 11.768, 14.85], [0.73, 5.874, 15.18], [0.704, 1.975, 15.237], [0.682, 9.803, 15.264], [5.984, 5.885, 15.562], [5.932, 9.796, 15.61], [5.948, 1.946, 15.635], [1.933, 7.838, 17.041], [1.917, 11.789, 17.065], [1.946, 3.931, 17.053], [7.175, 7.837, 17.429], [7.17, 11.78, 17.463], [7.189, 3.926, 17.429], [4.026, 5.89, 17.864], [4.005, 9.815, 17.878], [4.016, 1.947, 17.868], [0.914, 5.881, 18.279], [0.896, 9.806, 18.287], [0.906, 1.956, 18.281], [5.239, 7.858, 19.685], [5.247, 11.79, 19.713], [5.247, 3.907, 19.686]]}}], "notes_on_the_results": {"notes": ["in cell 1 the two interfaces together are rich in the semiconductor's anions, as the search could choose among a face's endings and add atoms; a real contact with fewer to draw on could have another barrier", "at electron barriers under 0.19 eV the Fermi level is inside r²SCAN's own conduction band, whose electrons may hold the barrier up", "in all of its cells the two crystals have mixed, so the interface isn't abrupt: the barrier there is that of the mixed layer found, and not of the contact's own crystal and face, and the interface energy includes the heat of that reaction, as far as this thin cell and short search let it go", "the search could add or remove atoms at the chemical potentials given, as if from a reservoir, and the interface energy includes what that gained; had the two crystals been their only source, with pure elements left over or the alloy's proportions shifted, the same cells would give 0.92 J/m², or less if those elements reacted in turn"]}, "run_times": ["structure search with the learned potential PET-MAD, 4 runs (148 to 162 atoms): 438 to 984 s each on 16 vCPUs (AMD EPYC, Intel Xeon).", "r²SCAN relaxation in our DFT code, 3 runs (148 to 162 atoms): 215 to 699 s each on 16 vCPUs (AMD EPYC).", "r²SCAN single point in our DFT code (151 atoms): 1,043 s on 16 vCPUs (AMD EPYC).", "r²SCAN single point in our DFT code (162 atoms): 148 s on 60 vCPUs (AMD EPYC).", "r²SCAN single point in our DFT code (148 atoms): 213 s on 16 vCPUs (AMD EPYC)."]}